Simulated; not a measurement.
{"formula": "Nb6WMo5", "space_group": "Immm", "property": "optical response and colour of a metal", "method": {"name": "r²SCAN", "program": "dft", "known_error": "In our tests on 21 metals, its reflectance near 633 nm missed the measured one by 4 percentage points in the median, but by 19 to 28 in copper, TiN and AuAl₂, and in an earlier test by 38 in VN."}, "notes": ["The spectrum is that of independent particles, without local fields or spin–orbit coupling. The free electrons' damping isn't calculated, but taken as 0.1 eV. The transitions between bands are smeared by 0.1 eV, and their lifetimes, which would smooth peaks and dips, are left out.", "A reflectance is a flat surface's at normal incidence, and the colour is that of its mirror reflection in daylight. They and ε are means over polarisations. The film is free-standing and has that mean ε, and the sunlight is AM1.5G. The sphere is far smaller than the wavelength, and a value for a range is a mean over photon energy.", "The lowest plasmon is taken as the first energy at which ε₁ rises through zero with an ε₂ under 2, or under 5 if that zero is sharp. The strongest peak of energy loss can lie far higher. Over 8 eV ε₁ often grazes zero, so the plasmon can be many eV wide, and another zero could have counted. Its energy hasn't been tested against measurement."], "structure": {"cell": {"a": 4.555, "b": 6.439, "c": 13.663}, "sites": [["Nb", "4g", 0, 0.2508, 0], ["Nb", "8l", 0, 0.2496, 0.333], ["W", "2b", 0, 0.5, 0.5], ["Mo", "2c", 0.5, 0.5, 0], ["Mo", "4i", 0, 0, 0.166], ["Mo", "4j", 0.5, 0, 0.3331]], "relaxed_in": "r²SCAN", "starting_structure": "a calculated one from the Alexandria database"}, "values": {"unscreened_plasma_energy_of_free_electrons_eV": 7.94, "least_unscreened_plasma_energy_over_polarisations_eV": 7.66, "polarisation_of_plasmon_and_onset": "none, as they are those of the mean ε", "lowest_plasmon_eV": 10.71, "interband_onset_eV": null, "reflectance_percent": {"450 nm": 57, "550 nm": 53, "633 nm": 57, "650 nm": 59}, "permittivity_at_633_nm": {"ε1": -3.5, "ε2": 20}, "interband_ε2": {"0.5 eV": 51, "0.75 eV": 32, "1 eV": 27, "1.25 eV": 28, "1.5 eV": 28, "2 eV": 19, "3 eV": 21, "5 eV": 21}, "plasmonic_quality_−ε1/ε2_at_633_nm": 0.18, "colour_CIELAB": {"L*": 79, "a*": 3, "b*": -2, "C*": 4}, "sunlight_absorbed_by_an_opaque_piece_percent": 32, "daylight_through_a_10_nm_film_percent": 21, "width_of_hyperbolic_range_eV": 0.0, "absorption_of_a_small_sphere_in_water_um2_per_um3": {"400 to 700 nm": 12, "700 to 1350 nm": 3.8}, "mean_interband_ε2_from_800_to_2500_nm": 31}, "ground_state": {"method": "r²SCAN", "program": "dft", "energy_above_hull_meV_per_atom": 7, "magnetic_order": "none"}, "notes_on_the_results": {"notes": ["The free electrons' plasma energy is 7.94 eV (7.7 along a, 8.2 along b and 7.9 along c). The mean ε₁ first rises through zero at 2.14 eV, but with an ε₂ of 20 that is too damped to count as a plasmon. The lowest zero that is sharp, or has little loss, is the plasmon at 10.71 eV.", "Up to 8 eV, the mean ε₂ of the transitions between bands has local peaks of 24 at 2.6 eV and 23 at 4.1 eV. It is already over 1 at 0.3 eV, the lowest energy that is looked at, so no onset is given. A clear window, in which it stays under 1 just above the plasmon, is looked for only where the plasmon lies under 5 eV.", "The absorption of a small sphere of it in water has no strong, clear peak between 0.5 and 5 eV, but rises to 25 μm² per μm³ by 5 eV. The sphere's plasmon needs ε₁ near −3.5 and a small ε₂."]}, "run_times": {"this_property": ["r²SCAN single point with independent-particle optics (12 atoms, 320 k-points, 160-point k-mesh for the optics, 204 bands, k·p interpolation between the k-points): 4.5 min on 4 vCPUs (AMD EPYC)."]}}